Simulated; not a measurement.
{"material": "α-FeSi₂ on InAs(001)", "family": "semiconductors under one contact", "design": {"semiconductor": "InAs", "face": "(001)", "contact": "alpha-FeSi2"}, "name": "α-FeSi₂ on InAs(001)", "semiconductor": "InAs", "semiconductor_face": "(001)", "contact": "alpha-FeSi2", "contact_structure": "tetragonal", "contact_space_group": "P4/mmm", "spin": "none, so any magnetic order is left out", "terminating_element": null, "segregated_element": null, "method": "Periodic cells of alternating semiconductor and contact, each with two interfaces and its own orientation of the contact, which takes the strain. The learned potential PET-MAD chose each cell's endings and arrangement. Our DFT code then relaxed all but the semiconductor's middle in r²SCAN (PAW, 480 eV). A barrier joins r²SCAN's Fermi level to the bulk's HSE06 band edges through the electrostatic potential in that middle, with spin–orbit coupling in the valence edge. It and the interface energy are means of the cell's two interfaces. The interface energy is against the bulk semiconductor and the strained contact, whose strain energy is the learned potential's, at the chemical potentials given, which are in the middle of any range that is left free, and against the pure element for any added atoms. That with no reservoir has each cell at the potentials that favour it least, of those that the two crystals allow. A relaxation has settled once its forces are under 0.12 eV/Å and the next step promises under 0.03 eV, or once they are under 0.35 eV/Å and two steps have gained under 0.03 eV.", "check_against_measurements": {"summary": "The calculated electron barriers were compared with 84 published values, for cleanly laid metals and a few silicides on 16 semiconductors, and their difference between two semiconductors under one contact was 0.42 eV off (root mean square), or 0.38 eV without two partly finished cases. Diamond, SiC, GaN and ZnO were then set aside, as their barriers had been 0.6 to 1.2 eV off in separate checks of changing the contact, and on the other eleven it was 0.30 eV off, against 0.58 eV for predicting none, with barriers that were 0.16 eV too low on average, and nearly 0.4 eV on ZnS, ZnTe and CdTe. The difference between two contacts on one III–V crystal was worse than predicting none, and so was that between two nitrides or other such compounds on Si or Ge. On Ge, counting a later comparison, six of the seven contacts that were calculated under 0.35 eV measure 0.49 to 0.60. The ordered alloys, InAs, GaSb, AlSb, AlP, BP, BAs, BeTe, CdSe, the polar faces of CdS, compound contacts on any of these but Si and Ge, hole barriers, interface energies and the effect of changing the face are unchecked.", "properties": {"electron barrier": {"bar": "missed, with an error in a change of 0.42 eV, against a bar of 0.40 and 1.50 for predicting no change, once two partly finished cases are counted", "least_change_taken_as_resolved": "0.45 eV"}}, "failed": {"a barrier's change between two contacts on one III–V crystal": "an error in a change of 0.22 eV, against a bar of 0.40 and 0.17 for predicting no change", "a barrier's change between two nitrides or other such compounds on Si or Ge": "an error in a change of 0.36 eV, against a bar of 0.40 and 0.26 for predicting no change"}}, "notes": ["arsenic's chemical potential is against its layers as r²SCAN relaxed them, which lie much further apart than in grey arsenic", "every interface is clean and at 0 K; the search lets the outer 3 to 4 Å of each crystal mix, which for a reactive metal can take up most or all of the contact, as that may be only 11 Å thick", "the search is short and can miss the lowest arrangement, and the barriers have no image lowering or band bending", "the k-mesh is shifted to leave out the zone's centre, so states at a band's very edge aren't sampled; a negative barrier means that the Fermi level lies in the band, and its size is rough", "VASP supplied the band edges' small steps from the k-mesh to the true extrema, and the spin–orbit shift"], "caution": "Some of these results are doubtful; see the notes after them.", "electron_barrier_eV": -0.43, "hole_barrier_eV": 0.68, "hse06_band_gap_eV": 0.25, "interface_energy_J_per_m2": 1.97, "interface_energy_with_no_reservoir_J_per_m2": 2.56, "values_are": "means over the cells", "cells_without_a_result": 0, "barrier_standard_error_eV": 0.18, "barrier_standard_error_is": "from these cells' scatter", "chemical_potentials_against_the_elements_eV": {"In": -0.39, "As": -0.39, "Fe": -0.32, "Si": -0.16}, "cells": [{"contact_face": "(001)", "contact_strains_percent": [1.8, 1.8], "area_angstrom2": 37.3, "formula": "As18Fe20In14Si31", "electron_barrier_eV": -0.73, "hole_barrier_eV": 0.98, "interface_energy_J_per_m2": 1.81, "rough_electron_barriers_at_the_semiconductors_upper_and_lower_faces_from_the_field_in_its_middle_eV": [-0.92, -0.55], "k_mesh": [4, 4, 1], "largest_force_eV_per_angstrom": 0.074, "relaxation_settled": true, "thickest_mixed_layer_angstrom": 0.0, "contact_atoms": 51, "contact_atoms_over_3.6_angstrom_from_the_semiconductors": 33, "structure_from_the_learned_potential": {"lattice_angstrom": [[4.319, 4.319, 0.0], [-4.319, 4.319, 0.0], [0.907, -1.98, 39.952]], "species": ["Si", "Si", "Si", "Si", "Si", "Fe", "Fe", "Fe", "Fe", "Fe", "As", "As", "As", "As", "In", "In", "As", "As", "In", "In", "As", "As", "In", "In", "As", "As", "In", "In", "As", "As", "In", "In", "As", "As", "In", "In", "As", "As", "In", "In", "As", "As", "Si", "Fe", "Fe", "Fe", "Fe", "Fe", "Si", "Si", "Si", "Si", "Si", "Si", "Si", "Si", "Si", "Si", "Fe", "Fe", "Fe", "Fe", "Fe", "Si", "Si", "Si", "Si", "Si", "Si", "Si", "Si", "Si", "Si", "Fe", "Fe", "Fe", "Fe", "Fe", "Si", "Si", "Si", "Si", "Si"], "cartesian_positions_angstrom": [[1.927, 2.349, -13.56], [2.714, 4.962, -13.559], [0.172, 5.82, -13.512], [-3.314, 4.053, -13.473], [-0.703, 3.258, -13.472], [0.155, 1.508, -12.378], [1.08, 4.12, -12.25], [-0.758, 7.508, -12.239], [-1.596, 4.968, -12.154], [1.9, 6.674, -12.071], [0.153, 5.755, -10.763], [3.041, 4.978, -10.776], [1.592, 2.317, -10.722], [-2.131, 3.772, -10.206], [-4.205, 4.31, -8.494], [-0.192, 4.276, -8.406], [0.025, 2.119, -6.897], [-0.024, 6.478, -6.906], [-2.16, 2.16, -5.344], [2.16, 2.16, -5.344], [-2.16, 4.319, -3.818], [2.16, 4.319, -3.818], [4.319, 4.319, -2.29], [0.0, 4.319, -2.29], [0.0, 2.16, -0.764], [0.0, 6.478, -0.764], [-2.16, 2.16, 0.764], [2.16, 2.16, 0.764], [-2.16, 4.319, 2.29], [2.16, 4.319, 2.29], [4.319, 4.319, 3.818], [0.0, 4.319, 3.818], [0.0, 2.16, 5.344], [0.0, 6.478, 5.344], [2.168, 6.594, 6.872], [-2.154, 6.37, 6.864], [1.786, 4.315, 8.225], [-1.796, 4.338, 8.621], [-0.038, 8.624, 8.911], [1.213, 4.234, 10.811], [-0.488, 7.181, 11.206], [0.055, 1.423, 11.218], [-1.598, 4.531, 11.319], [1.947, 2.08, 12.545], [-3.269, 3.88, 12.713], [-0.653, 2.998, 12.733], [0.148, 5.575, 12.73], [2.863, 4.676, 12.755], [1.928, 6.428, 13.922], [1.087, 3.824, 13.956], [-1.538, 4.742, 13.995], [0.232, 1.263, 14.001], [-0.675, 7.285, 14.007], [0.216, 1.254, 16.326], [-0.664, 7.29, 16.33], [-1.526, 4.711, 16.323], [1.932, 6.431, 16.283], [1.073, 3.832, 16.302], [2.796, 4.704, 17.683], [1.933, 2.112, 17.708], [-3.247, 3.839, 17.687], [0.208, 5.567, 17.684], [-0.658, 2.976, 17.682], [0.201, 1.249, 19.045], [-0.653, 7.3, 19.045], [-1.519, 4.702, 19.045], [1.935, 6.434, 19.04], [1.067, 3.846, 19.042], [0.206, 1.24, 21.368], [-0.654, 7.292, 21.367], [-1.523, 4.696, 21.368], [1.934, 6.432, 21.366], [1.069, 3.836, 21.363], [2.797, 4.701, 22.718], [1.93, 2.108, 22.72], [-3.25, 3.835, 22.745], [0.209, 5.562, 22.72], [-0.659, 2.968, 22.725], [0.195, 1.258, 24.119], [-0.667, 7.296, 24.077], [-1.514, 4.701, 24.08], [1.938, 6.413, 24.118], [1.072, 3.839, 24.092]]}, "structure_relaxed_in_r2scan": {"lattice_angstrom": [[4.319, 4.319, 0.0], [-4.319, 4.319, 0.0], [0.923, -1.998, 40.015]], "species": ["Si", "Si", "Si", "Si", "Si", "Fe", "Fe", "Fe", "Fe", "Fe", "As", "As", "As", "As", "In", "In", "As", "As", "In", "In", "As", "As", "In", "In", "As", "As", "In", "In", "As", "As", "In", "In", "As", "As", "In", "In", "As", "As", "In", "In", "As", "As", "Si", "Fe", "Fe", "Fe", "Fe", "Fe", "Si", "Si", "Si", "Si", "Si", "Si", "Si", "Si", "Si", "Si", "Fe", "Fe", "Fe", "Fe", "Fe", "Si", "Si", "Si", "Si", "Si", "Si", "Si", "Si", "Si", "Si", "Fe", "Fe", "Fe", "Fe", "Fe", "Si", "Si", "Si", "Si", "Si"], "cartesian_positions_angstrom": [[1.904, 2.362, -13.552], [2.717, 5.001, -13.562], [0.16, 5.832, -13.505], [-3.314, 4.071, -13.472], [-0.717, 3.281, -13.469], [0.148, 1.525, -12.372], [1.088, 4.144, -12.222], [-0.768, 7.523, -12.232], [-1.614, 5.006, -12.126], [1.887, 6.681, -12.082], [0.146, 5.8, -10.772], [3.038, 5.008, -10.768], [1.524, 2.314, -10.695], [-2.136, 3.778, -10.154], [-4.232, 4.284, -8.497], [-0.13, 4.234, -8.428], [0.026, 2.094, -6.873], [-0.021, 6.45, -6.899], [-2.16, 2.16, -5.344], [2.16, 2.16, -5.344], [-2.16, 4.319, -3.818], [2.16, 4.319, -3.818], [4.319, 4.319, -2.29], [0.0, 4.319, -2.29], [0.0, 2.16, -0.764], [0.0, 6.478, -0.764], [-2.16, 2.16, 0.764], [2.16, 2.16, 0.764], [-2.16, 4.319, 2.29], [2.16, 4.319, 2.29], [4.319, 4.319, 3.818], [0.0, 4.319, 3.818], [0.0, 2.16, 5.344], [0.0, 6.478, 5.344], [2.165, 6.587, 6.861], [-2.156, 6.355, 6.867], [1.781, 4.311, 8.183], [-1.791, 4.317, 8.575], [-0.039, 8.623, 8.91], [1.208, 4.302, 10.774], [-0.499, 7.166, 11.185], [0.036, 1.436, 11.188], [-1.568, 4.531, 11.35], [1.935, 2.076, 12.51], [-3.282, 3.875, 12.677], [-0.628, 2.99, 12.751], [0.153, 5.582, 12.734], [2.861, 4.679, 12.715], [1.943, 6.43, 13.926], [1.098, 3.838, 13.95], [-1.542, 4.726, 13.98], [0.229, 1.241, 14.002], [-0.684, 7.29, 13.997], [0.216, 1.251, 16.337], [-0.665, 7.293, 16.336], [-1.524, 4.71, 16.326], [1.934, 6.434, 16.295], [1.075, 3.84, 16.31], [2.797, 4.704, 17.702], [1.934, 2.114, 17.724], [-3.246, 3.842, 17.704], [0.207, 5.571, 17.698], [-0.656, 2.977, 17.696], [0.203, 1.248, 19.066], [-0.653, 7.298, 19.065], [-1.518, 4.702, 19.063], [1.935, 6.433, 19.06], [1.067, 3.845, 19.062], [0.206, 1.243, 21.405], [-0.656, 7.295, 21.403], [-1.522, 4.7, 21.402], [1.935, 6.437, 21.402], [1.069, 3.841, 21.4], [2.794, 4.707, 22.757], [1.932, 2.112, 22.76], [-3.248, 3.839, 22.779], [0.206, 5.568, 22.76], [-0.654, 2.973, 22.762], [0.201, 1.258, 24.168], [-0.662, 7.302, 24.126], [-1.516, 4.698, 24.131], [1.937, 6.418, 24.166], [1.071, 3.839, 24.145]]}}, {"contact_face": "(001)", "contact_strains_percent": [-0.2, -0.2], "area_angstrom2": 93.3, "formula": "As48Fe52In41Si78", "electron_barrier_eV": -0.41, "hole_barrier_eV": 0.66, "interface_energy_J_per_m2": 2.07, "rough_electron_barriers_at_the_semiconductors_upper_and_lower_faces_from_the_field_in_its_middle_eV": [-0.35, -0.48], "k_mesh": [4, 4, 1], "largest_force_eV_per_angstrom": 0.073, "relaxation_settled": true, "thickest_mixed_layer_angstrom": 0.0, "contact_atoms": 130, "contact_atoms_over_3.6_angstrom_from_the_semiconductors": 87, "structure_from_the_learned_potential": {"lattice_angstrom": [[4.319, 8.638, 0.0], [-8.638, 4.319, 0.0], [-4.447, -2.319, 42.518]], "species": ["Si", "Si", "Si", "Si", "Si", "Si", "Si", "Si", "Si", "Si", "Si", "Si", "Si", "Fe", "Fe", "Fe", "Fe", "Fe", "Fe", "Fe", "Fe", "Fe", "Fe", "Fe", "Fe", "Fe", "As", "As", "As", "As", "As", "As", "In", "In", "In", "In", "In", "In", "As", "As", "As", "As", "As", "In", "In", "In", "In", "In", "As", "As", "As", "As", "As", "In", "In", "In", "In", "In", "As", "As", "As", "As", "As", "In", "In", "In", "In", "In", "As", "As", "As", "As", "As", "In", "In", "In", "In", "In", "As", "As", "As", "As", "As", "In", "In", "In", "In", "In", "As", "As", "As", "As", "As", "In", "In", "In", "In", "In", "As", "As", "As", "As", "As", "In", "In", "In", "In", "In", "As", "As", "As", "As", "As", "As", "As", "Fe", "Fe", "Fe", "Fe", "Fe", "Fe", "Fe", "Fe", "Fe", "Fe", "Fe", "Fe", "Fe", "Si", "Si", "Si", "Si", "Si", "Si", "Si", "Si", "Si", "Si", "Si", "Si", "Si", "Si", "Si", "Si", "Si", "Si", "Si", "Si", "Si", "Si", "Si", "Si", "Si", "Si", "Fe", "Fe", "Fe", "Fe", "Fe", "Fe", "Fe", "Fe", "Fe", "Fe", "Fe", "Fe", "Fe", "Si", "Si", "Si", "Si", "Si", "Si", "Si", "Si", "Si", "Si", "Si", "Si", "Si", "Si", "Si", "Si", "Si", "Si", "Si", "Si", "Si", "Si", "Si", "Si", "Si", "Si", "Fe", "Fe", "Fe", "Fe", "Fe", "Fe", "Fe", "Fe", "Fe", "Fe", "Fe", "Fe", "Fe", "Si", "Si", "Si", "Si", "Si", "Si", "Si", "Si", "Si", "Si", "Si", "Si", "Si"], "cartesian_positions_angstrom": [[2.938, 6.15, -15.858], [-0.444, 1.27, -15.844], [-0.799, 7.172, -15.841], [-4.104, 2.208, -15.79], [-3.105, 5.864, -15.792], [-4.399, 8.203, -15.771], [1.54, 8.533, -15.785], [-6.758, 6.893, -15.737], [-3.402, 11.833, -15.756], [-1.765, 3.522, -15.73], [-5.398, 4.505, -15.747], [0.552, 4.842, -15.728], [-2.083, 9.52, -15.707], [3.371, 8.02, -14.618], [1.066, 6.692, -14.595], [-7.29, 5.05, -14.621], [-6.188, 8.734, -14.488], [-2.263, 1.69, -14.485], [-1.303, 5.413, -14.496], [0.043, 3.02, -14.434], [-3.924, 10.019, -14.409], [-1.559, 11.335, -14.447], [-0.262, 8.978, -14.506], [-3.586, 4.02, -14.44], [-4.892, 6.376, -14.468], [-2.586, 7.656, -14.439], [2.82, 6.401, -13.109], [-0.396, 0.973, -13.05], [-0.556, 7.184, -13.025], [-4.083, 2.072, -12.993], [-3.158, 5.826, -12.984], [-4.408, 8.238, -12.945], [-1.64, 3.477, -12.489], [-5.902, 4.78, -12.544], [1.41, 3.543, -12.327], [-2.498, 10.423, -12.128], [-1.949, 6.53, -10.649], [2.19, 6.597, -10.533], [2.138, 9.076, -10.034], [-6.491, 3.987, -10.123], [-6.554, 8.43, -9.822], [-2.06, 4.03, -9.902], [-2.144, 8.95, -9.87], [-0.017, 0.044, -8.537], [-4.407, 4.227, -8.538], [0.11, 8.748, -8.364], [-4.268, 8.622, -8.33], [-0.015, 4.25, -8.235], [0.003, 10.857, -6.833], [-4.311, 6.396, -6.945], [-4.333, 10.848, -6.919], [0.017, 2.068, -6.834], [-0.012, 6.516, -6.9], [2.16, 6.478, -5.344], [-2.16, 2.16, -5.344], [-2.16, 6.478, -5.344], [-2.16, 10.797, -5.344], [-6.478, 6.478, -5.344], [2.16, 8.638, -3.818], [-2.16, 4.319, -3.818], [-2.16, 8.638, -3.818], [-6.478, 4.319, -3.818], [2.16, 4.319, -3.818], [-4.319, 8.638, -2.29], [0.0, 0.0, -2.29], [0.0, 4.319, -2.29], [0.0, 8.638, -2.29], [-4.319, 4.319, -2.29], [-4.319, 10.797, -0.764], [0.0, 2.16, -0.764], [0.0, 6.478, -0.764], [-4.319, 2.16, -0.764], [-4.319, 6.478, -0.764], [-2.16, 6.478, 0.764], [-2.16, 10.797, 0.764], [-6.478, 6.478, 0.764], [2.16, 6.478, 0.764], [-2.16, 2.16, 0.764], [-2.16, 8.638, 2.29], [-6.478, 4.319, 2.29], [2.16, 4.319, 2.29], [2.16, 8.638, 2.29], [-2.16, 4.319, 2.29], [0.0, 4.319, 3.818], [0.0, 8.638, 3.818], [-4.319, 4.319, 3.818], [-4.319, 8.638, 3.818], [4.319, 8.638, 3.818], [0.0, 6.478, 5.344], [-4.319, 2.16, 5.344], [-4.319, 6.478, 5.344], [-4.319, 10.797, 5.344], [0.0, 2.16, 5.344], [-6.51, 6.66, 6.958], [2.178, 6.497, 6.933], [-2.132, 2.022, 6.831], [-2.162, 6.428, 6.777], [-2.184, 10.808, 6.831], [-1.714, 4.263, 8.241], [-2.536, 8.589, 8.254], [2.409, 8.65, 8.512], [-6.506, 4.317, 8.444], [2.116, 4.428, 8.66], [-0.086, 8.508, 8.969], [-4.031, 4.315, 9.31], [-4.346, 8.661, 10.454], [-0.105, 4.493, 10.448], [-7.28, 3.884, 10.937], [-1.866, 9.948, 11.322], [-0.533, 1.59, 11.376], [-3.095, 6.04, 11.396], [-0.291, 7.466, 11.407], [2.95, 6.661, 11.426], [-3.734, 2.658, 11.47], [-6.452, 7.123, 11.502], [-2.359, 8.022, 12.698], [-1.089, 5.741, 12.75], [-3.729, 10.355, 12.786], [0.278, 3.362, 12.816], [-0.09, 9.375, 12.863], [3.594, 8.383, 12.905], [-6.029, 9.051, 12.921], [-5.686, 3.022, 12.927], [-7.066, 5.423, 12.968], [-2.093, 2.06, 12.982], [-4.687, 6.722, 12.982], [1.28, 7.06, 12.996], [-3.403, 4.387, 13.011], [0.748, 5.208, 14.12], [-4.183, 8.563, 14.125], [-1.54, 3.905, 14.14], [-1.907, 9.847, 14.157], [-3.234, 12.166, 14.157], [-0.609, 7.536, 14.175], [1.77, 8.879, 14.185], [-5.234, 4.897, 14.186], [-2.822, 6.246, 14.204], [-0.219, 1.597, 14.226], [-6.578, 7.242, 14.228], [3.135, 6.542, 14.226], [-3.932, 2.542, 14.274], [-0.574, 7.538, 16.532], [-1.896, 9.855, 16.528], [-4.202, 8.542, 16.507], [3.104, 6.537, 16.547], [1.762, 8.866, 16.531], [-3.892, 2.548, 16.573], [-5.219, 4.88, 16.527], [-3.223, 12.18, 16.521], [-0.228, 1.562, 16.551], [-1.547, 3.892, 16.513], [-2.874, 6.219, 16.54], [-6.548, 7.215, 16.551], [0.758, 5.21, 16.504], [-0.067, 9.362, 17.934], [-5.717, 3.053, 17.929], [-3.716, 10.361, 17.926], [3.592, 8.369, 17.931], [-2.056, 2.059, 17.926], [-3.384, 4.387, 17.922], [-4.712, 6.713, 17.914], [-7.041, 5.379, 17.927], [0.267, 3.393, 17.932], [-1.058, 5.713, 17.926], [-2.389, 8.04, 17.928], [-6.043, 9.036, 17.921], [1.264, 7.04, 17.909], [-0.559, 7.537, 19.3], [-1.892, 9.868, 19.302], [-4.218, 8.539, 19.295], [3.09, 6.545, 19.298], [1.764, 8.868, 19.297], [-3.884, 2.561, 19.298], [-5.211, 4.887, 19.293], [-3.221, 12.193, 19.3], [-0.229, 1.563, 19.299], [-1.559, 3.891, 19.298], [-2.887, 6.215, 19.298], [-6.539, 7.211, 19.294], [0.771, 5.22, 19.297], [-0.556, 7.532, 21.631], [-1.889, 9.858, 21.628], [-4.218, 8.53, 21.625], [3.093, 6.535, 21.633], [1.765, 8.856, 21.63], [-3.882, 2.549, 21.628], [-5.212, 4.874, 21.625], [-3.219, 12.182, 21.63], [-0.231, 1.549, 21.627], [-1.555, 3.877, 21.627], [-2.887, 6.202, 21.63], [-6.537, 7.202, 21.624], [0.774, 5.21, 21.631], [-0.062, 9.365, 22.998], [-5.712, 3.045, 23.005], [-3.717, 10.357, 23.004], [3.591, 8.363, 23.009], [-2.056, 2.047, 23.001], [-3.386, 4.374, 23.002], [-4.717, 6.704, 23.002], [-7.042, 5.376, 22.998], [0.277, 3.378, 22.994], [-1.057, 5.706, 23.003], [-2.391, 8.035, 22.996], [-6.041, 9.027, 23.006], [1.271, 7.036, 23.016], [-0.564, 7.549, 24.366], [-1.892, 9.861, 24.411], [-4.217, 8.537, 24.388], [3.102, 6.537, 24.411], [1.767, 8.874, 24.415], [-3.887, 2.542, 24.417], [-5.221, 4.877, 24.365], [-3.221, 12.185, 24.383], [-0.221, 1.558, 24.392], [-1.549, 3.871, 24.356], [-2.891, 6.213, 24.39], [-6.542, 7.203, 24.42], [0.778, 5.198, 24.406]]}, "structure_relaxed_in_r2scan": {"lattice_angstrom": [[4.319, 8.638, 0.0], [-8.638, 4.319, 0.0], [-4.454, -2.31, 42.594]], "species": ["Si", "Si", "Si", "Si", "Si", "Si", "Si", "Si", "Si", "Si", "Si", "Si", "Si", "Fe", "Fe", "Fe", "Fe", "Fe", "Fe", "Fe", "Fe", "Fe", "Fe", "Fe", "Fe", "Fe", "As", "As", "As", "As", "As", "As", "In", "In", "In", "In", "In", "In", "As", "As", "As", "As", "As", "In", "In", "In", "In", "In", "As", "As", "As", "As", "As", "In", "In", "In", "In", "In", "As", "As", "As", "As", "As", "In", "In", "In", "In", "In", "As", "As", "As", "As", "As", "In", "In", "In", "In", "In", "As", "As", "As", "As", "As", "In", "In", "In", "In", "In", "As", "As", "As", "As", "As", "In", "In", "In", "In", "In", "As", "As", "As", "As", "As", "In", "In", "In", "In", "In", "As", "As", "As", "As", "As", "As", "As", "Fe", "Fe", "Fe", "Fe", "Fe", "Fe", "Fe", "Fe", "Fe", "Fe", "Fe", "Fe", "Fe", "Si", "Si", "Si", "Si", "Si", "Si", "Si", "Si", "Si", "Si", "Si", "Si", "Si", "Si", "Si", "Si", "Si", "Si", "Si", "Si", "Si", "Si", "Si", "Si", "Si", "Si", "Fe", "Fe", "Fe", "Fe", "Fe", "Fe", "Fe", "Fe", "Fe", "Fe", "Fe", "Fe", "Fe", "Si", "Si", "Si", "Si", "Si", "Si", "Si", "Si", "Si", "Si", "Si", "Si", "Si", "Si", "Si", "Si", "Si", "Si", "Si", "Si", "Si", "Si", "Si", "Si", "Si", "Si", "Fe", "Fe", "Fe", "Fe", "Fe", "Fe", "Fe", "Fe", "Fe", "Fe", "Fe", "Fe", "Fe", "Si", "Si", "Si", "Si", "Si", "Si", "Si", "Si", "Si", "Si", "Si", "Si", "Si"], "cartesian_positions_angstrom": [[2.943, 6.156, -15.875], [-0.417, 1.262, -15.855], [-0.79, 7.159, -15.854], [-4.101, 2.203, -15.802], [-3.088, 5.871, -15.807], [-4.395, 8.202, -15.779], [1.542, 8.535, -15.813], [-6.754, 6.891, -15.745], [-3.409, 11.84, -15.762], [-1.761, 3.511, -15.752], [-5.383, 4.492, -15.763], [0.564, 4.844, -15.742], [-2.08, 9.531, -15.719], [3.366, 8.028, -14.627], [1.079, 6.704, -14.616], [-7.262, 5.043, -14.612], [-6.18, 8.74, -14.495], [-2.248, 1.68, -14.504], [-1.292, 5.397, -14.493], [0.042, 3.016, -14.459], [-3.934, 10.018, -14.414], [-1.568, 11.341, -14.442], [-0.253, 8.983, -14.543], [-3.566, 4.006, -14.479], [-4.888, 6.364, -14.495], [-2.577, 7.653, -14.458], [2.815, 6.387, -13.115], [-0.362, 0.974, -13.062], [-0.552, 7.185, -13.042], [-4.094, 2.067, -13.018], [-3.152, 5.817, -13.004], [-4.402, 8.215, -12.936], [-1.623, 3.474, -12.498], [-5.871, 4.758, -12.543], [1.422, 3.53, -12.328], [-2.552, 10.442, -12.091], [-1.944, 6.532, -10.686], [2.162, 6.609, -10.575], [2.117, 9.084, -10.042], [-6.512, 3.976, -10.105], [-6.553, 8.45, -9.812], [-2.078, 4.052, -9.896], [-2.152, 8.934, -9.852], [-0.036, 0.058, -8.546], [-4.414, 4.229, -8.538], [0.109, 8.748, -8.363], [-4.278, 8.635, -8.322], [-0.024, 4.258, -8.247], [-0.0, 10.856, -6.818], [-4.316, 6.397, -6.924], [-4.333, 10.864, -6.901], [0.011, 2.079, -6.821], [-0.013, 6.519, -6.882], [2.16, 6.478, -5.344], [-2.16, 2.16, -5.344], [-2.16, 6.478, -5.344], [-2.16, 10.797, -5.344], [-6.478, 6.478, -5.344], [2.16, 8.638, -3.818], [-2.16, 4.319, -3.818], [-2.16, 8.638, -3.818], [-6.478, 4.319, -3.818], [2.16, 4.319, -3.818], [-4.319, 8.638, -2.29], [0.0, 0.0, -2.29], [0.0, 4.319, -2.29], [0.0, 8.638, -2.29], [-4.319, 4.319, -2.29], [-4.319, 10.797, -0.764], [0.0, 2.16, -0.764], [0.0, 6.478, -0.764], [-4.319, 2.16, -0.764], [-4.319, 6.478, -0.764], [-2.16, 6.478, 0.764], [-2.16, 10.797, 0.764], [-6.478, 6.478, 0.764], [2.16, 6.478, 0.764], [-2.16, 2.16, 0.764], [-2.16, 8.638, 2.29], [-6.478, 4.319, 2.29], [2.16, 4.319, 2.29], [2.16, 8.638, 2.29], [-2.16, 4.319, 2.29], [0.0, 4.319, 3.818], [0.0, 8.638, 3.818], [-4.319, 4.319, 3.818], [-4.319, 8.638, 3.818], [4.319, 8.638, 3.818], [0.0, 6.478, 5.344], [-4.319, 2.16, 5.344], [-4.319, 6.478, 5.344], [-4.319, 10.797, 5.344], [0.0, 2.16, 5.344], [-6.508, 6.658, 6.969], [2.173, 6.514, 6.942], [-2.133, 2.02, 6.842], [-2.162, 6.428, 6.792], [-2.181, 10.814, 6.836], [-1.719, 4.264, 8.22], [-2.539, 8.602, 8.244], [2.408, 8.659, 8.523], [-6.48, 4.326, 8.426], [2.142, 4.435, 8.645], [-0.091, 8.602, 9.032], [-4.025, 4.302, 9.335], [-4.334, 8.638, 10.464], [-0.08, 4.518, 10.424], [-7.295, 3.893, 10.921], [-1.875, 9.942, 11.309], [-0.601, 1.595, 11.338], [-3.082, 6.017, 11.373], [-0.304, 7.467, 11.408], [2.95, 6.649, 11.412], [-3.738, 2.643, 11.451], [-6.469, 7.084, 11.463], [-2.354, 8.012, 12.685], [-1.08, 5.729, 12.736], [-3.731, 10.349, 12.818], [0.276, 3.331, 12.796], [-0.09, 9.37, 12.861], [3.598, 8.375, 12.888], [-6.03, 9.031, 12.896], [-5.694, 3.016, 12.887], [-7.055, 5.404, 12.957], [-2.091, 2.056, 12.988], [-4.686, 6.727, 12.961], [1.279, 7.043, 12.99], [-3.386, 4.377, 12.996], [0.759, 5.186, 14.105], [-4.201, 8.554, 14.124], [-1.533, 3.895, 14.135], [-1.898, 9.843, 14.149], [-3.241, 12.156, 14.151], [-0.619, 7.522, 14.168], [1.779, 8.863, 14.174], [-5.221, 4.892, 14.163], [-2.826, 6.23, 14.193], [-0.214, 1.585, 14.209], [-6.574, 7.225, 14.208], [3.131, 6.53, 14.214], [-3.941, 2.54, 14.26], [-0.571, 7.535, 16.526], [-1.898, 9.853, 16.521], [-4.206, 8.537, 16.505], [3.1, 6.535, 16.542], [1.763, 8.862, 16.525], [-3.892, 2.549, 16.562], [-5.217, 4.877, 16.52], [-3.219, 12.178, 16.517], [-0.229, 1.559, 16.544], [-1.548, 3.887, 16.509], [-2.875, 6.214, 16.534], [-6.546, 7.21, 16.542], [0.757, 5.207, 16.496], [-0.068, 9.36, 17.936], [-5.716, 3.05, 17.937], [-3.719, 10.357, 17.936], [3.592, 8.365, 17.938], [-2.056, 2.055, 17.932], [-3.384, 4.382, 17.925], [-4.713, 6.707, 17.922], [-7.041, 5.376, 17.931], [0.269, 3.387, 17.94], [-1.057, 5.708, 17.933], [-2.389, 8.034, 17.937], [-6.045, 9.03, 17.928], [1.264, 7.035, 17.917], [-0.559, 7.532, 19.316], [-1.892, 9.862, 19.319], [-4.219, 8.531, 19.313], [3.089, 6.538, 19.318], [1.762, 8.862, 19.315], [-3.884, 2.554, 19.318], [-5.211, 4.879, 19.312], [-3.221, 12.186, 19.318], [-0.23, 1.556, 19.318], [-1.56, 3.883, 19.314], [-2.888, 6.207, 19.315], [-6.54, 7.202, 19.316], [0.77, 5.215, 19.315], [-0.556, 7.538, 21.65], [-1.89, 9.864, 21.652], [-4.221, 8.534, 21.649], [3.091, 6.54, 21.656], [1.765, 8.861, 21.654], [-3.882, 2.553, 21.653], [-5.216, 4.877, 21.649], [-3.221, 12.188, 21.654], [-0.232, 1.552, 21.652], [-1.557, 3.879, 21.648], [-2.89, 6.205, 21.651], [-6.541, 7.204, 21.651], [0.771, 5.215, 21.652], [-0.062, 9.366, 23.03], [-5.713, 3.048, 23.036], [-3.719, 10.358, 23.037], [3.59, 8.365, 23.042], [-2.056, 2.05, 23.037], [-3.386, 4.377, 23.034], [-4.72, 6.707, 23.032], [-7.044, 5.378, 23.037], [0.273, 3.382, 23.026], [-1.057, 5.711, 23.031], [-2.391, 8.037, 23.024], [-6.045, 9.031, 23.038], [1.27, 7.04, 23.049], [-0.563, 7.545, 24.416], [-1.892, 9.861, 24.46], [-4.22, 8.533, 24.439], [3.098, 6.535, 24.462], [1.766, 8.876, 24.47], [-3.888, 2.544, 24.467], [-5.219, 4.876, 24.418], [-3.221, 12.185, 24.438], [-0.223, 1.56, 24.448], [-1.551, 3.874, 24.407], [-2.89, 6.212, 24.434], [-6.547, 7.208, 24.476], [0.772, 5.202, 24.459]]}}, {"contact_face": "(001)", "contact_strains_percent": [-0.2, -0.2], "area_angstrom2": 93.3, "formula": "As48Fe39In40Si58", "electron_barrier_eV": -0.13, "hole_barrier_eV": 0.38, "interface_energy_J_per_m2": 2.04, "rough_electron_barriers_at_the_semiconductors_upper_and_lower_faces_from_the_field_in_its_middle_eV": [0.05, -0.31], "k_mesh": [4, 4, 1], "largest_force_eV_per_angstrom": 0.088, "relaxation_settled": true, "thickest_mixed_layer_angstrom": 0.0, "contact_atoms": 97, "contact_atoms_over_3.6_angstrom_from_the_semiconductors": 51, "structure_from_the_learned_potential": {"lattice_angstrom": [[4.319, 8.638, 0.0], [-8.638, 4.319, 0.0], [1.828, 2.728, 38.526]], "species": ["Si", "Si", "Si", "Si", "Si", "Si", "Si", "Si", "Si", "Si", "Si", "Si", "Si", "Fe", "Fe", "Fe", "Fe", "Fe", "Fe", "Fe", "Fe", "Fe", "Fe", "Fe", "Fe", "Fe", "As", "As", "As", "As", "As", "As", "As", "In", "In", "In", "In", "In", "As", "As", "As", "As", "As", "In", "In", "In", "In", "In", "As", "As", "As", "As", "As", "In", "In", "In", "In", "In", "As", "As", "As", "As", "As", "In", "In", "In", "In", "In", "As", "As", "As", "As", "As", "In", "In", "In", "In", "In", "As", "As", "As", "As", "As", "In", "In", "In", "In", "In", "As", "As", "As", "As", "As", "In", "In", "In", "In", "In", "As", "As", "As", "As", "As", "In", "In", "In", "In", "In", "As", "As", "As", "As", "Si", "As", "As", "Si", "Si", "Si", "Si", "Si", "Fe", "Fe", "Fe", "Fe", "Fe", "Fe", "Fe", "Fe", "Fe", "Fe", "Fe", "Fe", "Fe", "Si", "Si", "Si", "Si", "Si", "Si", "Si", "Si", "Si", "Si", "Si", "Si", "Si", "Si", "Si", "Si", "Si", "Si", "Si", "Si", "Si", "Si", "Si", "Si", "Si", "Si", "Fe", "Fe", "Fe", "Fe", "Fe", "Fe", "Fe", "Fe", "Fe", "Fe", "Fe", "Fe", "Fe", "Si", "Si", "Si", "Si", "Si", "Si", "Si", "Si", "Si", "Si", "Si", "Si", "Si"], "cartesian_positions_angstrom": [[-4.144, 6.218, -15.806], [-4.488, 8.865, -15.792], [1.505, 4.24, -15.778], [-6.843, 5.865, -15.775], [-1.509, 6.529, -15.769], [-0.884, 1.205, -15.764], [-4.848, 11.525, -15.768], [1.146, 6.894, -15.768], [-2.216, 11.822, -15.759], [0.81, 9.535, -15.738], [-1.207, 3.879, -15.721], [-1.846, 9.184, -15.724], [-3.84, 3.512, -15.703], [-5.345, 4.734, -14.612], [0.319, 2.705, -14.595], [-5.611, 7.387, -14.518], [-0.003, 5.407, -14.486], [-0.699, 10.651, -14.468], [-8.066, 4.358, -14.466], [-2.689, 5.088, -14.452], [2.652, 5.743, -14.452], [-3.397, 10.34, -14.447], [-3.001, 7.688, -14.426], [-0.322, 8.008, -14.419], [-2.323, 2.327, -14.389], [2.28, 8.35, -14.298], [1.107, 6.752, -12.955], [-4.584, 8.775, -12.936], [-4.428, 5.976, -12.921], [-1.563, 6.463, -12.913], [0.784, 9.662, -12.884], [-0.541, 1.45, -12.882], [-4.745, 11.546, -12.879], [-6.241, 3.644, -12.541], [1.302, 3.761, -12.534], [-1.903, 9.249, -12.436], [-2.347, 3.678, -12.211], [2.216, 6.742, -10.487], [2.051, 4.202, -9.99], [-2.204, 4.892, -9.942], [-6.472, 3.336, -9.874], [2.224, 9.178, -9.82], [-2.068, 9.461, -9.804], [-4.264, 4.179, -8.503], [-4.287, 8.557, -8.49], [-0.142, 4.252, -8.446], [4.299, 8.54, -8.33], [0.121, 8.703, -8.299], [0.008, 10.831, -6.792], [-4.333, 6.396, -6.967], [-4.337, 10.681, -6.866], [0.033, 2.125, -6.886], [-0.01, 6.455, -6.913], [2.16, 6.478, -5.344], [-2.16, 2.16, -5.344], [-2.16, 6.478, -5.344], [-2.16, 10.797, -5.344], [-6.478, 6.478, -5.344], [2.16, 8.638, -3.818], [-2.16, 4.319, -3.818], [-2.16, 8.638, -3.818], [-6.478, 4.319, -3.818], [2.16, 4.319, -3.818], [-4.319, 8.638, -2.29], [0.0, 0.0, -2.29], [0.0, 4.319, -2.29], [0.0, 8.638, -2.29], [-4.319, 4.319, -2.29], [-4.319, 10.797, -0.764], [0.0, 2.16, -0.764], [0.0, 6.478, -0.764], [-4.319, 2.16, -0.764], [-4.319, 6.478, -0.764], [-2.16, 6.478, 0.764], [-2.16, 10.797, 0.764], [-6.478, 6.478, 0.764], [2.16, 6.478, 0.764], [-2.16, 2.16, 0.764], [-2.16, 8.638, 2.29], [-6.478, 4.319, 2.29], [2.16, 4.319, 2.29], [2.16, 8.638, 2.29], [-2.16, 4.319, 2.29], [0.0, 4.319, 3.818], [0.0, 8.638, 3.818], [-4.319, 4.319, 3.818], [-4.319, 8.638, 3.818], [4.319, 8.638, 3.818], [0.0, 6.478, 5.344], [-4.319, 2.16, 5.344], [-4.319, 6.478, 5.344], [-4.319, 10.797, 5.344], [0.0, 2.16, 5.344], [-6.462, 6.511, 6.811], [2.155, 6.464, 6.87], [-2.21, 2.209, 6.853], [-2.135, 6.48, 6.877], [-2.146, 10.753, 6.926], [-6.34, 4.374, 8.32], [2.074, 8.654, 8.346], [2.106, 4.299, 8.406], [-2.23, 4.344, 8.43], [-2.124, 8.559, 8.539], [0.034, 0.66, 9.576], [-0.103, 3.537, 9.782], [-4.322, 5.169, 9.923], [-4.402, 8.37, 9.979], [0.083, 8.409, 10.058], [-4.043, 11.188, 10.607], [-1.4, 0.972, 12.347], [-4.36, 3.507, 12.363], [1.009, 4.031, 12.369], [0.591, 6.741, 12.409], [-7.096, 5.542, 12.408], [-2.203, 6.424, 12.453], [-1.675, 3.708, 12.464], [0.106, 9.25, 12.553], [3.367, 6.861, 12.611], [-2.769, 11.376, 12.632], [-4.772, 8.518, 12.652], [-2.855, 2.125, 13.864], [1.826, 8.12, 13.892], [2.136, 5.464, 13.889], [-0.191, 2.46, 13.901], [-0.484, 5.126, 13.917], [-1.169, 10.468, 13.961], [-6.214, 7.145, 13.97], [-4.187, 12.8, 13.982], [-5.858, 4.42, 13.996], [-3.14, 4.758, 14.018], [-0.809, 7.737, 14.04], [-3.495, 7.432, 14.126], [-3.879, 10.113, 14.16], [-4.688, 5.938, 15.268], [-1.663, 3.616, 15.264], [0.324, 9.283, 15.284], [-1.37, 1.0, 15.284], [0.672, 6.615, 15.293], [0.97, 3.962, 15.295], [-2.309, 8.939, 15.303], [-7.331, 5.638, 15.309], [-4.329, 3.273, 15.315], [3.273, 6.983, 15.331], [-2.672, 11.625, 15.342], [-1.981, 6.25, 15.35], [-5.051, 8.59, 15.354], [-2.672, 11.602, 17.663], [-7.334, 5.619, 17.648], [0.323, 9.267, 17.643], [-4.33, 3.283, 17.653], [-4.676, 5.938, 17.635], [-5.022, 8.6, 17.674], [3.284, 6.949, 17.666], [-1.358, 0.966, 17.641], [-1.677, 3.615, 17.638], [-2.003, 6.264, 17.671], [-2.332, 8.932, 17.645], [0.973, 3.957, 17.652], [0.652, 6.604, 17.652], [-5.832, 4.451, 19.03], [-6.172, 7.104, 19.035], [-2.841, 2.126, 19.036], [-3.174, 4.776, 19.036], [-3.507, 7.433, 19.039], [-3.84, 10.101, 19.017], [-4.175, 12.763, 19.029], [-0.191, 2.458, 19.024], [-0.516, 5.11, 19.042], [-0.843, 7.769, 19.032], [-1.174, 10.431, 19.029], [2.134, 5.449, 19.052], [1.806, 8.109, 19.037], [-2.671, 11.6, 20.398], [-7.334, 5.614, 20.41], [0.316, 9.274, 20.414], [-4.337, 3.287, 20.434], [-4.676, 5.936, 20.424], [-5.005, 8.602, 20.417], [3.308, 6.955, 20.417], [-1.346, 0.974, 20.412], [-1.68, 3.618, 20.426], [-2.006, 6.269, 20.445], [-2.336, 8.939, 20.395], [0.964, 3.942, 20.421], [0.637, 6.614, 20.445]]}, "structure_relaxed_in_r2scan": {"lattice_angstrom": [[4.319, 8.638, 0.0], [-8.638, 4.319, 0.0], [1.828, 2.739, 38.59]], "species": ["Si", "Si", "Si", "Si", "Si", "Si", "Si", "Si", "Si", "Si", "Si", "Si", "Si", "Fe", "Fe", "Fe", "Fe", "Fe", "Fe", "Fe", "Fe", "Fe", "Fe", "Fe", "Fe", "Fe", "As", "As", "As", "As", "As", "As", "As", "In", "In", "In", "In", "In", "As", "As", "As", "As", "As", "In", "In", "In", "In", "In", "As", "As", "As", "As", "As", "In", "In", "In", "In", "In", "As", "As", "As", "As", "As", "In", "In", "In", "In", "In", "As", "As", "As", "As", "As", "In", "In", "In", "In", "In", "As", "As", "As", "As", "As", "In", "In", "In", "In", "In", "As", "As", "As", "As", "As", "In", "In", "In", "In", "In", "As", "As", "As", "As", "As", "In", "In", "In", "In", "In", "As", "As", "As", "As", "Si", "As", "As", "Si", "Si", "Si", "Si", "Si", "Fe", "Fe", "Fe", "Fe", "Fe", "Fe", "Fe", "Fe", "Fe", "Fe", "Fe", "Fe", "Fe", "Si", "Si", "Si", "Si", "Si", "Si", "Si", "Si", "Si", "Si", "Si", "Si", "Si", "Si", "Si", "Si", "Si", "Si", "Si", "Si", "Si", "Si", "Si", "Si", "Si", "Si", "Fe", "Fe", "Fe", "Fe", "Fe", "Fe", "Fe", "Fe", "Fe", "Fe", "Fe", "Fe", "Fe", "Si", "Si", "Si", "Si", "Si", "Si", "Si", "Si", "Si", "Si", "Si", "Si", "Si"], "cartesian_positions_angstrom": [[-4.149, 6.206, -15.808], [-4.475, 8.855, -15.798], [1.528, 4.236, -15.804], [-6.826, 5.864, -15.778], [-1.501, 6.517, -15.783], [-0.855, 1.215, -15.783], [-4.845, 11.533, -15.786], [1.144, 6.882, -15.792], [-2.219, 11.833, -15.791], [0.817, 9.541, -15.76], [-1.206, 3.871, -15.743], [-1.836, 9.188, -15.739], [-3.827, 3.521, -15.731], [-5.34, 4.707, -14.616], [0.337, 2.723, -14.609], [-5.608, 7.383, -14.506], [-0.002, 5.379, -14.505], [-0.694, 10.671, -14.492], [-8.044, 4.359, -14.482], [-2.69, 5.086, -14.457], [2.663, 5.73, -14.495], [-3.378, 10.35, -14.478], [-2.992, 7.682, -14.455], [-0.312, 8.003, -14.46], [-2.31, 2.327, -14.431], [2.284, 8.347, -14.312], [1.122, 6.736, -12.99], [-4.57, 8.789, -12.926], [-4.457, 5.944, -12.919], [-1.548, 6.448, -12.911], [0.793, 9.684, -12.9], [-0.532, 1.466, -12.908], [-4.73, 11.548, -12.899], [-6.258, 3.626, -12.536], [1.31, 3.746, -12.521], [-1.886, 9.25, -12.47], [-2.36, 3.682, -12.19], [2.216, 6.752, -10.527], [2.046, 4.224, -9.962], [-2.224, 4.952, -9.924], [-6.493, 3.34, -9.864], [2.215, 9.189, -9.829], [-2.082, 9.465, -9.818], [-4.269, 4.17, -8.505], [-4.286, 8.566, -8.48], [-0.163, 4.263, -8.442], [4.286, 8.537, -8.328], [0.108, 8.711, -8.306], [0.009, 10.828, -6.78], [-4.337, 6.395, -6.955], [-4.341, 10.687, -6.849], [0.029, 2.128, -6.877], [-0.014, 6.459, -6.901], [2.16, 6.478, -5.344], [-2.16, 2.16, -5.344], [-2.16, 6.478, -5.344], [-2.16, 10.797, -5.344], [-6.478, 6.478, -5.344], [2.16, 8.638, -3.818], [-2.16, 4.319, -3.818], [-2.16, 8.638, -3.818], [-6.478, 4.319, -3.818], [2.16, 4.319, -3.818], [-4.319, 8.638, -2.29], [0.0, 0.0, -2.29], [0.0, 4.319, -2.29], [0.0, 8.638, -2.29], [-4.319, 4.319, -2.29], [-4.319, 10.797, -0.764], [0.0, 2.16, -0.764], [0.0, 6.478, -0.764], [-4.319, 2.16, -0.764], [-4.319, 6.478, -0.764], [-2.16, 6.478, 0.764], [-2.16, 10.797, 0.764], [-6.478, 6.478, 0.764], [2.16, 6.478, 0.764], [-2.16, 2.16, 0.764], [-2.16, 8.638, 2.29], [-6.478, 4.319, 2.29], [2.16, 4.319, 2.29], [2.16, 8.638, 2.29], [-2.16, 4.319, 2.29], [0.0, 4.319, 3.818], [0.0, 8.638, 3.818], [-4.319, 4.319, 3.818], [-4.319, 8.638, 3.818], [4.319, 8.638, 3.818], [0.0, 6.478, 5.344], [-4.319, 2.16, 5.344], [-4.319, 6.478, 5.344], [-4.319, 10.797, 5.344], [0.0, 2.16, 5.344], [-6.461, 6.55, 6.839], [2.16, 6.44, 6.882], [-2.213, 2.195, 6.852], [-2.138, 6.492, 6.871], [-2.148, 10.74, 6.935], [-6.354, 4.373, 8.302], [2.096, 8.641, 8.333], [2.054, 4.319, 8.469], [-2.281, 4.347, 8.379], [-2.118, 8.551, 8.551], [0.044, 0.715, 9.577], [-0.24, 3.571, 9.826], [-4.35, 5.185, 9.906], [-4.407, 8.32, 9.987], [0.126, 8.325, 10.062], [-4.027, 11.183, 10.612], [-1.431, 0.992, 12.328], [-4.373, 3.49, 12.343], [1.031, 4.028, 12.377], [0.606, 6.703, 12.398], [-7.065, 5.552, 12.376], [-2.188, 6.408, 12.442], [-1.651, 3.713, 12.423], [0.139, 9.258, 12.54], [3.362, 6.876, 12.608], [-2.753, 11.424, 12.629], [-4.792, 8.505, 12.63], [-2.848, 2.116, 13.897], [1.835, 8.113, 13.898], [2.164, 5.453, 13.912], [-0.181, 2.439, 13.905], [-0.492, 5.13, 13.937], [-1.158, 10.48, 13.961], [-6.202, 7.138, 13.978], [-4.169, 12.79, 13.975], [-5.848, 4.419, 14.004], [-3.141, 4.757, 14.0], [-0.811, 7.726, 14.024], [-3.472, 7.447, 14.109], [-3.861, 10.099, 14.118], [-4.67, 5.952, 15.262], [-1.668, 3.61, 15.258], [0.32, 9.268, 15.28], [-1.366, 0.986, 15.285], [0.68, 6.615, 15.284], [0.972, 3.948, 15.289], [-2.291, 8.944, 15.29], [-7.317, 5.629, 15.312], [-4.325, 3.274, 15.313], [3.3, 6.967, 15.321], [-2.666, 11.619, 15.334], [-1.984, 6.24, 15.345], [-5.039, 8.586, 15.347], [-2.666, 11.601, 17.666], [-7.322, 5.623, 17.655], [0.325, 9.269, 17.646], [-4.328, 3.288, 17.657], [-4.666, 5.947, 17.636], [-5.009, 8.604, 17.675], [3.299, 6.949, 17.664], [-1.353, 0.968, 17.645], [-1.674, 3.62, 17.638], [-2.002, 6.27, 17.673], [-2.329, 8.938, 17.645], [0.98, 3.961, 17.653], [0.658, 6.612, 17.651], [-5.825, 4.452, 19.042], [-6.167, 7.109, 19.054], [-2.838, 2.13, 19.051], [-3.168, 4.783, 19.05], [-3.502, 7.44, 19.052], [-3.832, 10.104, 19.036], [-4.169, 12.765, 19.043], [-0.186, 2.462, 19.038], [-0.509, 5.115, 19.054], [-0.84, 7.771, 19.045], [-1.169, 10.432, 19.054], [2.142, 5.453, 19.067], [1.811, 8.109, 19.05], [-2.665, 11.602, 20.442], [-7.331, 5.616, 20.446], [0.323, 9.269, 20.454], [-4.33, 3.289, 20.473], [-4.671, 5.94, 20.455], [-4.996, 8.606, 20.459], [3.315, 6.954, 20.449], [-1.343, 0.973, 20.446], [-1.676, 3.623, 20.462], [-2.002, 6.274, 20.481], [-2.335, 8.937, 20.439], [0.974, 3.948, 20.455], [0.644, 6.614, 20.478]]}}], "notes_on_the_results": {"notes": ["in cells 1, 2 and 3 the two interfaces together are rich in the semiconductor's anions, as the search could choose among a face's endings and add atoms; a real contact with fewer to draw on could have another barrier", "at electron barriers under 0.11 eV the Fermi level is inside r²SCAN's own conduction band, whose electrons may hold the barrier up", "the search could add or remove atoms at the chemical potentials given, as if from a reservoir, and the interface energy includes what that gained; had the two crystals been their only source, with pure elements left over, the same cells would give 2.56 J/m², or less if those elements reacted in turn"]}, "run_times": ["structure search with the learned potential PET-MAD, 3 runs (83 to 219 atoms): 871 to 1,406 s each on 16 vCPUs (AMD EPYC, Intel Xeon).", "r²SCAN relaxation in our DFT code, 2 runs (83 to 185 atoms): 79 to 297 s each on 16 vCPUs (Intel Xeon).", "r²SCAN single point in our DFT code (83 atoms): 165 s on 16 vCPUs (AMD EPYC).", "r²SCAN relaxation in our DFT code (219 atoms): 150 s on 60 vCPUs (AMD EPYC).", "r²SCAN single point in our DFT code, 2 runs (185 to 219 atoms): 234 to 251 s each on 60 vCPUs (AMD EPYC, Intel Xeon)."]}